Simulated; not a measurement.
{"formula": "La4AuGe", "space_group": "Pnma", "property": "orbital make-up of the electronic states", "method": {"name": "r²SCAN, with Löwdin's projections of the states", "program": "our DFT code", "known_error": "In our tests on 61 crystals, our DFT code and VASP agreed within 0.05 eV on a centre and 1 point on a share nine times in ten, but another choice of orbitals often changes a share by 10 to 60% of itself, and typically moves a centre by 0.1 eV, or by 0.3 for an early metal's d and 0.7 for a metal's p."}, "notes": ["Our DFT code projects the states on free atoms' orbitals, made orthogonal by Löwdin's method, and our own script averages over energy, so counts and shares are approximate.", "A shell's centre is the mean energy of the middle 80% of its filled states, over all its element's atoms, and its marks are the means around their 10% and 90% points. Its count includes its share of the bonds, so a formally empty shell has one too.", "Energies are from the Fermi level, and states are counted down to −12 eV, or −17 for La 5d, Ge 4s and Ge 4p. A shell may have gaps between its marks, so its centre is a mean and needn't be a level. Weight in a distant band can pull a mark far out, and the centre too.", "Densities of states are of both spins, and are converged to about 5%, except beside narrow peaks and in dips. Those at the Fermi level are averaged over about 0.1 eV, so beside a steep edge they take in its tail.", "The rest of the states lies in shells that aren't named, such as most elements' outer s, or in no orbital, as between the atoms. Most metals' empty p shells aren't projected on, so their neighbours' counts and shares take in part of that weight.", "The d shell of La is wide enough to take in part of the neighbours' states, so its weight in the filled states and at the Fermi level can be too high.", "The f shell of La is empty in the free atom, so its count is mixed in from other states, and its weight in the filled states and at the Fermi level depends much on the projection.", "These states are calculated without spin–orbit coupling, which would split Au 5d.", "The remaining notes are on the crystal's structure and ground state.", "r²SCAN can give a metal moments that are too large, or that the real one lacks, and can choose the wrong order."], "values": {"filled_shells": {"La 5d": {"electrons_per_atom": 2.2, "centre_eV": -1.47, "lower_mark_eV": -5.0, "upper_mark_eV": -0.2}, "La 4f": {"electrons_per_atom": 0.1, "centre_eV": -1.23, "lower_mark_eV": -4.6, "upper_mark_eV": -0.1}, "Au 5d": {"electrons_per_atom": 9.4, "centre_eV": -4.91, "lower_mark_eV": -5.1, "upper_mark_eV": -4.7}, "Ge 4s": {"electrons_per_atom": 1.4, "centre_eV": -7.93, "lower_mark_eV": -8.1, "upper_mark_eV": -7.5}, "Ge 4p": {"electrons_per_atom": 2.9, "centre_eV": -1.82, "lower_mark_eV": -2.5, "upper_mark_eV": -0.9}}, "states_at_the_fermi_level_per_eV_per_atom": 0.68, "mean_states_per_eV_per_atom_in_ranges_from_the_fermi_level": {"−1.5 to 0 eV": 0.82, "−0.3 to 0 eV": 0.94, "0 to 0.3 eV": 0.89, "0 to 1.5 eV": 1.27}, "shares_at_the_fermi_level_percent": {"La 5d": 73, "La 4f": 8, "Ge 4p": 5, "Au 5d": 2, "the rest": 12}, "states_at_the_fermi_level_per_eV_per_atom_of_its_element": {"La 5d": 0.75, "La 4f": 0.083, "Au 5d": 0.066, "Ge 4s": 0.017, "Ge 4p": 0.19}}, "structure": {"cell": {"a": 8.243, "b": 4.612, "c": 19.173}, "sites": [["La", "4c", 0.014, 0.25, 0.2201], ["La", "4c", 0.0258, 0.25, 0.928], ["La", "4c", 0.1347, 0.25, 0.4325], ["La", "4c", 0.1472, 0.25, 0.6563], ["Au", "4c", 0.2526, 0.25, 0.053], ["Ge", "4c", 0.2802, 0.25, 0.8091]], "relaxed_in": "r²SCAN", "starting_structure": "a calculated one from the Alexandria database"}, "ground_state": {"method": "r²SCAN", "program": "our DFT code", "energy_above_hull_meV_per_atom": 37, "magnetic_order": "ferromagnetic"}, "notes_on_the_results": {"notes": ["Within 1.5 eV of the Fermi level the density of states, per eV and atom and averaged over about 0.1 eV, is highest (1.97) at the upper end of that range. Within 1.5 eV of the Fermi level it is lowest (0.44) at −1.35 eV."]}, "run_times": {"this_property": ["Our DFT code, r²SCAN single point with density of states (24 atoms, 120 k-points, 448-point k-mesh for the density of states, spin-polarised): 5.4 min on 16 vCPUs (AMD EPYC)."]}}